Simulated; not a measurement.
{"formula": "Mg30CoAlO32", "space_group": "P4/mmm", "property": "relaxed structure and formation energy", "method": {"name": "r²SCAN+U (U = 2.3 eV on Co)", "program": "dft", "known_error": "On oxides and halides with a U in our tests, it missed measured formation enthalpies by 0.03 eV per atom and volumes by 1% on average. Its competing phases and elements may have used any of our builds. Put on one zero, their energies agreed within 0.13 meV per atom in nine of ten, but about one magnetic run in fifty ended in another state."}, "notes": ["A learned potential took the relaxation's first steps, and DFT finished it. No distortion of lower symmetry was looked for, except any that an order of spins or orbitals brings, so the crystal may be unstable against one.", "The hull is built from a list of measured and predicted phases of these elements, in the same method. Most of those were relaxed by a learned potential and then loosely by DFT, which in a few left the potential's cell as it was.", "The energies of the metals with a U, and of O₂, F₂ and Cl₂, each have a shift that is fitted to measured formation enthalpies.", "A label such as Mg1 counts that element's sites, in the structure's order.", "The formation energy is relative to hcp Mg, Co's fitted energy, fcc Al and O₂'s fitted energy.", "In our tests on oxides, the gap in r²SCAN with a U missed measured ones by 0.5 eV on average, and was about as often too wide as too narrow.", "r²SCAN+U can choose the wrong magnetic order, or give one to a crystal that really has none."], "caution": "Some of these results are doubtful; see the notes after them.", "values": {"formation_energy_eV_per_atom": -2.98, "energy_above_hull_meV_per_atom": 32, "band_gap_eV": 2.07, "density_g_per_cm3": 3.71, "volume_Å3_per_atom": 9.27, "magnetic_order": "ferromagnetic", "kind_of_order_is_decided_in_this_method": false, "net_moment_μB_per_formula_unit": 2.0, "dimensions_of_bonding": 3, "is_polar": false, "nearest_neighbours_Å": {"Al–O": 1.96, "Mg–O": 1.98, "Co–O": 2.2}, "neighbours": {"Mg1, Mg3, Mg4, Mg5, Mg6, Mg7 and Mg8": "6 O at 1.98 to 2.24 Å [MgO₆ octahedron, uneven bonds, angles 81 to 99°]", "Mg2": "6 O (4 at 2.07 and 2 at 2.22 Å) [MgO₆ octahedron]", "Co": "6 O (2 at 2.20 and 4 at 2.22 Å) [CoO₆ octahedron]", "Al": "6 O (4 at 1.96 and 2 at 1.98 Å) [AlO₆ octahedron]", "O1 and O5": "5 Mg at 1.98 to 2.09 Å and 1 Co at 2.20 to 2.22 Å", "O2 and O7": "1 Al at 1.96 to 1.98 Å and 5 Mg at 2.11 to 2.24 Å", "O3, O4, O6 and O8": "6 Mg at 2.07 to 2.13 Å"}, "shortest_distances_of_other_pairs_Å": {"Mg–Co": 2.93, "Mg–Mg": 2.93, "Mg–Al": 2.98}, "lowest_mixture_of_other_formulas": [{"formula": "MgO", "space_group": "Fm-3m", "share_of_atoms": 0.938, "formation_energy_eV_per_atom": -3.047, "structure_is_from": "the Materials Project"}, {"formula": "CoAl2O4", "space_group": "Fd-3m", "share_of_atoms": 0.055, "formation_energy_eV_per_atom": -2.834, "structure_is_from": "the Materials Project"}, {"formula": "Co", "share_of_atoms": 0.008}], "energy_above_that_mixture_meV_per_atom": 32}, "structure": {"cell": {"a": 8.405, "c": 8.402}, "sites": [["Mg", "1a", 0, 0, 0], ["Mg", "1c", 0.5, 0.5, 0], ["Mg", "2e", 0, 0.5, 0.5], ["Mg", "2f", 0, 0.5, 0], ["Mg", "4j", 0.2488, 0.2488, 0], ["Mg", "4k", 0.2462, 0.2462, 0.5], ["Mg", "8s", 0.2468, 0, 0.2523], ["Mg", "8t", 0.2484, 0.5, 0.2499], ["Co", "1b", 0, 0, 0.5], ["Al", "1d", 0.5, 0.5, 0.5], ["O", "2g", 0, 0, 0.2384], ["O", "2h", 0.5, 0.5, 0.2638], ["O", "4i", 0, 0.5, 0.2505], ["O", "4l", 0.2527, 0, 0], ["O", "4m", 0.2647, 0, 0.5], ["O", "4n", 0.2532, 0.5, 0], ["O", "4o", 0.267, 0.5, 0.5], ["O", "8r", 0.2506, 0.2506, 0.2506]], "relaxed_in": "r²SCAN+U (U = 2.3 eV on Co)", "before_relaxation": {"source": "a calculated one from the Materials Project", "space_group": "P4/mmm", "cell": {"a": 8.501, "c": 8.498}, "sites": [["Mg", "1a", 0, 0, 0], ["Mg", "1c", 0.5, 0.5, 0], ["Mg", "2e", 0, 0.5, 0.5], ["Mg", "2f", 0, 0.5, 0], ["Mg", "4j", 0.2487, 0.2487, 0], ["Mg", "4k", 0.2459, 0.2459, 0.5], ["Mg", "8s", 0.2465, 0, 0.2523], ["Mg", "8t", 0.2484, 0.5, 0.2498], ["Co", "1b", 0, 0, 0.5], ["Al", "1d", 0.5, 0.5, 0.5], ["O", "2g", 0, 0, 0.2388], ["O", "2h", 0.5, 0.5, 0.264], ["O", "4i", 0, 0.5, 0.2505], ["O", "4l", 0.2524, 0, 0], ["O", "4m", 0.2644, 0, 0.5], ["O", "4n", 0.2531, 0.5, 0], ["O", "4o", 0.267, 0.5, 0.5], ["O", "8r", 0.2506, 0.2506, 0.2504]]}}, "notes_on_the_results": {"notes": ["Another state ties with parallel spins, which are shown by convention.", "Through its 6 O, each Mg shares edges with 10 to 12 Mg, 0 to 1 Co and 0 to 1 Al, and corners with 2 to 6 Mg (Mg–O–Mg 171 to 180°), 0 to 2 Co and 0 to 2 Al. Through its 6 O, Co shares edges with 12 Mg, and corners with 6 Mg. Through its 6 O, Al shares edges with 12 Mg, and corners with 6 Mg.", "No other structure of this formula was found to lie lower.", "The lowest calculated mixture of competing phases rests on the fitted energy of Co, with which that metal's compounds are usually off by 0.1 eV for each of its atoms, and seldom by over 0.3. Alloys and other metal-rich compounds of Co are left out in r²SCAN+U, and one of them might lower the mixture.", "The magnetic order is undecided, since the lowest states are too close to rank with confidence. The spins lie 8.4 Å or more apart and hardly couple, so they would be paramagnetic at all but the lowest temperatures.", "Occupations of the d shells' natural orbitals, out of 1 for each spin, with U = 2.3 eV on Co: Co, majority 1.00 × 2, 0.98 × 3 and minority 0.97 × 3, 0.06 × 2.", "Whether the band gap is direct is left open, since the calculated cell is nearly 32 copies of a smaller one, whose bands it folds together."]}, "run_times": {"relaxation_and_ground_state": ["The learned potential PET-OMat, first guess at the structure, which DFT may not use (64 atoms): 12 s on 4 vCPUs (AMD EPYC).", "r²SCAN+U single point, 11 runs (spin-polarised): from 12 s (128 atoms, 2×2×2 k-mesh, light settings) to 64 s (64 atoms, 5×5×5 k-mesh) on 16 vCPUs, summing to 7.0 min.", "r²SCAN+U single point (64 atoms, 3×3×3 k-mesh, light settings): 19 s on 4 vCPUs (Intel Xeon).", "r²SCAN+U relaxation (64 atoms, 3×3×3 k-mesh, spin-polarised, 5 steps): 47 s on 16 vCPUs (Intel Xeon).", "r²SCAN+U single point with band energies, 2 runs (64 atoms, 128 k-points, spin-polarised): 43 s (bands at 42 k-points) and 49 s (bands at 52 k-points) on 16 vCPUs (AMD EPYC).", "Together these used 2.5 vCPU-hours."]}}